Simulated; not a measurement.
{"formula": "CdGeP2", "space_group": "I-42d", "property": "the gap in a hybrid whose exact exchange follows the crystal's screening at every distance", "method": {"name": "a range-separated dielectric-dependent hybrid, starting from the crystal as relaxed in r²SCAN", "program": "dft", "run_in": "DD-RSH-CAM with spin–orbit coupling", "in_general": "DD-RSH-CAM (Chen et al., 2018, Phys. Rev. Materials 2, 073803) has full exact exchange at short range, and at long range a share 1/ε∞, by r²SCAN. Elements beyond Ni bring spin–orbit coupling, except beside some lanthanides. Zero-point motion is omitted. On 37 semiconductors without O or Cu, at measured cells, its mean error was 0.16 eV, and plain HSE06's 0.22. Many oxides' gaps are 0.5 to 1 eV too wide. The DFT code gives the permittivity, the screening and the levels. Our own scripts fit the range, and find the band edges, taking levels between the k-mesh's points from a like hybrid of shorter range."}, "notes": ["The DFT code calculated the crystal as relaxed in r²SCAN, with no atom moved, and made its orbitals self-consistent in the dielectric-dependent hybrid DD-RSH-CAM. Here its share of exact exchange falls from 100% at short range to 9.2% at long range, and the rest is PBE's. The share is half way down when two electrons are 0.39 Å apart."], "values": {"band_gap_by_DD-RSH-CAM_in_eV": 1.7, "excess_of_the_least_direct_gap_over_the_band_gap_by_DD-RSH-CAM_in_eV": 0, "electronic_permittivity_by_r²SCAN": 10.84, "inverse_range_of_the_screening_in_Å⁻¹": 1.22}, "structure": {"cell": {"a": 5.76, "c": 10.828}, "sites": [["Cd", "4a", 0, 0, 0], ["Ge", "4b", 0, 0, 0.5], ["P", "8d", 0.2834, 0.25, 0.125]], "relaxed_in": "r²SCAN", "starting_structure": "a measured one from the Crystallography Open Database"}, "notes_on_the_results": {"notes": ["The share at long range is the inverse of the electronic permittivity, which by perturbation theory in r²SCAN is 10.8, the mean of the principal values 10.8, 10.8 and 10.9.", "The inverse range, μ = 1.22 Å⁻¹, is fitted to the screening, as calculated at 754 wavevectors in the random-phase approximation on r²SCAN's bands.", "Band gap in DD-RSH-CAM, with spin–orbit coupling: 1.70 eV, direct, at Γ. Without the coupling the band gap is 1.71 eV."]}, "run_times": {"this_calculation": ["r²SCAN DFPT permittivity and Born charges with their ground state, 2 runs (8 atoms): 2.7 min (147 k-points, 256-point k-mesh for the field's response in a reduced basis) and 15 min (600 k-points, 1,152-point non-uniform k-mesh for the field's response in a reduced basis) on 16 vCPUs (Intel Xeon).", "RPA@r²SCAN dielectric matrix at one q-point with its ground state (8 atoms, 4 k-points, 749 empty bands, 150 eV screening cutoff): 12 s on 16 vCPUs (Intel Xeon).", "DD-RSH-CAM single point (8 atoms, 75 k-points): 20 s on 16 vCPUs (AMD EPYC).", "DD-RSH-CAM's screened stand-in single point with band energies (8 atoms, 75 k-points, bands at 3 k-points): 85 s on 16 vCPUs (AMD EPYC).", "r²SCAN+SOC single point with band energies (8 atoms, 32 k-points, with a search for the band edges over many further k-points): 30 s on 16 vCPUs (AMD EPYC).", "DD-RSH-CAM+SOC single point (8 atoms, 75 k-points): 1.8 min on 16 vCPUs (AMD EPYC).", "Together these used 5.9 vCPU-hours."]}}